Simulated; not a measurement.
{"formula": "C26H26S2", "space_group": "P-1", "property": "spin–orbit splittings at the band edges", "method": {"name": "r²SCAN with spin–orbit coupling", "program": "dft", "known_error": "In our tests on 11 semiconductors with no atom heavier than tellurium, r²SCAN's split-off energies were typically 5% under the measured ones (in Carrier and Wei, arXiv:cond-mat/0403409), while its gaps are usually too narrow, and its spin splittings have had only one test against measurement (Sakano et al., arXiv:1205.3005)."}, "notes": ["The bands, and so the gap, were made self-consistent with spin–orbit coupling, with no atom moved.", "The crystal has an inversion, which with time reversal keeps every level twofold, so no band's spins are split.", "Coordinates of k are in the reciprocal axes of the conventional cell.", "The remaining notes are on the crystal's structure and ground state.", "In a crystal of molecules, the gap in r²SCAN+rVV10 was typically 35 to 45% narrower than by G₀W₀ in our tests."], "structure": {"cell": {"a": 4.468, "b": 9.313, "c": 12.125, "alpha": 88.94, "beta": 80.04, "gamma": 78.37}, "sites": [["C", "2i", 0.005, 0.4248, 0.3985], ["C", "2i", 0.0604, 0.0507, 0.7967], ["C", "2i", 0.0188, 0.3221, 0.0599], ["C", "2i", 0.1355, 0.8009, 0.8889], ["C", "2i", 0.0903, 0.0759, 0.155], ["C", "2i", 0.1573, 0.8395, 0.2593], ["C", "2i", 0.1935, 0.4398, 0.5754], ["C", "2i", 0.1953, 0.3666, 0.4738], ["C", "2i", 0.2157, 0.8738, 0.3638], ["C", "2i", 0.3147, 0.7063, 0.2065], ["C", "2i", 0.408, 0.3568, 0.6403], ["C", "2i", 0.4317, 0.7767, 0.4127], ["C", "2i", 0.4715, 0.3911, 0.7443], ["H", "2i", 0.0082, 0.367, 0.3213], ["H", "2i", 0.1492, 0.5882, 0.9673], ["H", "2i", 0.138, 0.1042, 0.8631], ["H", "2i", 0.0961, 0.9768, 0.4052], ["H", "2i", 0.1327, 0.3681, 0.1199], ["H", "2i", 0.2454, 0.8452, 0.9512], ["H", "2i", 0.2681, 0.0061, 0.7358], ["H", "2i", 0.1908, 0.1199, 0.2203], ["H", "2i", 0.1961, 0.2831, -0.0132], ["H", "2i", 0.324, 0.7575, 0.8199], ["H", "2i", 0.2864, 0.0339, 0.0882], ["H", "2i", 0.2646, 0.6791, 0.1259], ["H", "2i", 0.3533, 0.4938, 0.7862], ["S", "2i", 0.4587, 0.1987, 0.4586]], "relaxed_in": "r²SCAN+rVV10", "starting_structure": "a measured one from the Crystallography Open Database"}, "values": {"r²SCAN_gap_without_the_coupling_eV": 2.55, "r²SCAN_gap_with_the_coupling_eV": 2.55, "valence_top_at": "zone-boundary point k = (0.5, 0, 0)", "conduction_bottom_at": "near k = (0.5, 0.56, 0.33)", "valence_spin_splitting_meV": 0, "valence_spin_splitting_coefficient_α_eV_Å": 0, "conduction_spin_splitting_meV": 0, "conduction_spin_splitting_coefficient_α_eV_Å": 0}, "ground_state": {"method": "r²SCAN+rVV10", "program": "dft", "energy_above_hull_meV_per_atom": 93, "magnetic_order": "none"}, "notes_on_the_results": {"notes": ["Without the coupling, neither edge is a threefold level that lies clear of the other bands, so no split-off energy is given."]}, "run_times": {"this_property": ["r²SCAN single point, 2 runs (54 atoms): 6 s (20 k-points) and 23 s (84 k-points) on 16 vCPUs (Intel Xeon).", "r²SCAN single point with band energies, 2 runs (54 atoms, 20 k-points): 11 s (bands at 32 k-points) and 21 s (bands at 92 k-points) on 16 vCPUs (Intel Xeon).", "r²SCAN+SOC single point with band energies (54 atoms, 20 k-points, with a search for the band edges over many further k-points): 45 s on 16 vCPUs (Intel Xeon).", "Together these used 28 vCPU-minutes."]}}